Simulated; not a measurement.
{"formula": "Cu2SeS", "space_group": "I-42d", "property": "Bader charges", "method": {"name": "r²SCAN, with Bader's analysis of the density", "program": "our DFT code", "known_error": "In our tests on over 100 crystals, our DFT code's and VASP's mean charges of an element differed by 0.01 e in the median, and by about 0.3 e at most, in perchlorates, where our DFT code's match a calculation with all the electrons."}, "notes": ["A Bader charge is not an oxidation state: in a salt it's usually smaller, and in an alloy it also counts how the atoms share the space.", "Our own script averages the atoms' charges, and gives any maximum of the density on a bond between two like atoms of a non-metal or metalloid to those atoms.", "Electrons between the atoms, as in an electride, count as an atom's unless the density has a maximum there."], "values": {"mean_charges_e": {"Cu": 0.58, "Se": -0.47, "S": -0.69}, "mean_basin_volumes_Å3": {"Cu": 13.3, "Se": 25.6, "S": 22.4}}, "structure": {"cell": {"a": 5.293, "c": 10.639}, "sites": [["Cu", "8d", 0.272, 0.25, 0.125], ["Se", "4a", 0, 0, 0], ["S", "4b", 0, 0, 0.5]], "relaxed_in": "r²SCAN", "starting_structure": "a calculated one from the Alexandria database"}, "ground_state": {"method": "r²SCAN", "program": "our DFT code", "energy_above_hull_meV_per_atom": 18, "magnetic_order": "none"}, "run_times": {"this_property": ["Our DFT code, r²SCAN single point with Bader charges (8 atoms, 600 k-points): 27 s on 4 vCPUs (AMD EPYC)."]}}